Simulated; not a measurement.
{"formula": "SrLa2Co", "space_group": "R3m", "property": "plasma frequency and Fermi velocity", "method": {"name": "r²SCAN", "program": "The DFT code and BoltzTraP2 26.3.1", "known_error": "In our tests on 28 metals, its plasma frequencies missed the measured ones by 13% in the median and were mostly too high, most of all in the magnets Fe and FeSn, at 1.7 and 2.6 times the measured."}, "notes": ["BoltzTraP2 interpolated the bands from 438 irreducible k-points. The sums over the Fermi surface are at 300 K, without spin–orbit coupling. The plasma frequency is Drude's, unscreened. All electrons are taken to have one mean free path λ, which isn't calculated. Correlations that make electrons heavier are left out.", "These are the figures of the magnetic order that is given, and can change much with that order.", "The remaining notes are on the crystal's structure and ground state.", "r²SCAN puts the magnetic metals Cr, Fe and Co too low in energy beside many of their compounds, so one that has been made can seem unstable, most of all where that element is among its competing phases.", "r²SCAN can give a metal moments that are too large, or that the real one lacks, and can choose the wrong order."], "caution": "The crystal's structure or ground state is in some doubt; see the notes after the results.", "values": {"plasma_frequency_eV": 2.68, "rms_fermi_velocity_1e5_m_per_s": 3.76, "resistivity_times_mean_free_path_1e-16_ohm_m2": 26.9, "lowest_plasma_frequency_eV": 2.65, "highest_plasma_frequency_eV": 2.7, "resistivity_times_mean_free_path_along_best_axis_1e-16_ohm_m2": 26.0, "resistivity_times_mean_free_path_along_worst_axis_1e-16_ohm_m2": 27.5, "spin_polarisation_of_current_percent": 13}, "structure": {"cell": {"a": 4.119, "c": 30.017}, "sites": [["Sr", "3a", 0, 0, 0], ["La", "3a", 0, 0, 0.2166], ["La", "3a", 0, 0, 0.4543], ["Co", "3a", 0, 0, 0.8362]], "relaxed_in": "r²SCAN", "starting_structure": "a calculated one from the Alexandria database"}, "ground_state": {"method": "r²SCAN", "program": "dft", "energy_above_hull_meV_per_atom": 79, "magnetic_order": "ferromagnetic", "kind_of_order_is_decided_in_this_method": false}, "notes_on_the_results": {"notes": ["The plasma frequency is 2.70 eV in the ab plane and 2.65 along c, with a root mean square of 2.68.", "The resistivity times λ is 27.5 × 10⁻¹⁶ Ω m² in the ab plane and 26.0 along c, with a harmonic mean of 26.9.", "The mean plasma frequency is 2.02 eV for the majority spin and 1.77 eV for the minority spin, which add in squares. In these sums the two spins have 0.44 and 0.28 states per eV and atom, with root-mean-square velocities of 3.62 and 3.97 × 10⁵ m/s. With one relaxation time, the current's spin polarisation is 13%, in favour of the majority spin.", "The remaining notes are on the crystal's structure and ground state.", "The magnetic order is undecided, since a rougher run with opposed spins, which are slight within the atomic spheres, ended near or below parallel spins and wasn't followed up."]}, "run_times": {"this_property": ["r²SCAN single point with band energies, 5 runs (4 atoms, 2,000 k-points, spin-polarised): from 51 s (bands at 438 k-points) to 70 s (bands at 320 k-points) on 16 vCPUs (AMD EPYC), summing to 4.9 min.", "BoltzTraP2, band interpolation and Boltzmann transport, 3 runs (4 atoms, 9 bands): from 4 s (66 irreducible k-points) to 6 s (438 irreducible k-points) on 4 vCPUs (AMD EPYC), summing to 15 s.", "Together these used 80 vCPU-minutes."]}}